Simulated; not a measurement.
{"formula": "Ba2Au5Sb3", "space_group": "Ibam", "property": "Mössbauer parameters", "of": {"nucleus": "121Sb"}, "method": {"name": "r²SCAN+rVV10", "program": "dft", "known_error": "In our tests its isomer shifts missed 16 measured ones by 0.5 mm/s on average, and its quadrupole couplings missed 83 measured ones of various elements, three of them Sb's, by 10% in the median."}, "notes": ["The parameters are for atoms at rest. Velocities are for the γ ray of 37.13 keV. The coupling is eQVzz, for the ground level's tabulated quadrupole moment Q of −543 mb (Stone, IAEA, INDC(NDS)-0833, 2021). A site's number counts its element's sites in the structure's order.", "The isomer shift is against InSb, from the density at the nucleus by a straight line that is fitted to the measured shifts of 16 sites. In our tests that line put InSb itself at +0.47 mm/s, and not at zero. How well it ranks similar crystals hasn't been tested.", "Spin–orbit coupling is left out, which can move the gradients at and beside Au and Sb. In our tests it moved some heavy elements' by next to nothing, and Bi's in Bi₂Se₃ by over half.", "Where the asymmetry is near 1, the signs and Vzz's axis say little."], "caution": "Some of these results are doubtful; see the notes after them.", "values": {"sites": {"Sb1": {"isomer_shift_mm_per_s": -1.15, "quadrupole_coupling_mm_per_s": 11.54, "Vzz_1e21_V_per_m2": -26.3, "asymmetry": 0.11, "Vzz_axis": "along a"}, "Sb2": {"isomer_shift_mm_per_s": 0.48, "quadrupole_coupling_mm_per_s": -2.98, "Vzz_1e21_V_per_m2": 6.81, "asymmetry": 0.81, "Vzz_axis": "at 25° to its shortest bond (to Au)"}}, "mean_isomer_shift_mm_per_s": -0.06}, "structure": {"cell": {"a": 11.024, "b": 13.402, "c": 6.919}, "sites": [["Ba", "8j", 0.2399, 0.1276, 0], ["Au", "4a", 0, 0, 0.25], ["Au", "8g", 0, 0.2587, 0.25], ["Au", "8j", 0.1364, 0.3824, 0], ["Sb", "4b", 0.5, 0, 0.25], ["Sb", "8j", 0.1219, 0.8687, 0]], "relaxed_in": "r²SCAN+rVV10", "starting_structure": "a calculated one from the Alexandria database"}, "ground_state": {"method": "r²SCAN+rVV10", "program": "dft", "energy_above_hull_meV_per_atom": 30, "magnetic_order": "none"}, "notes_on_the_results": {"notes": ["At Sb2, a coarser mesh of k-points changes the quadrupole coupling by 0.18 mm/s.", "By Löwdin's projections, Sb1's valence shell holds 1.73 s and 3.58 p electrons, of which the p orbital along the axis of Vzz holds 1.35 electrons, and the two across it 1.11 each on average; Sb2's valence shell holds 1.64 s and 3.71 p electrons, of which the p orbital along the axis of Vzz holds 1.19 electrons, and the two across it 1.26 each on average. These counts move charge from anions to cations, so they compare only between sites with like neighbours, and to about 0.03 electron. In our tests such counts followed large changes of a gradient, but not always those of about 10%. In a few test crystals an s electron was worth about −19 mm/s of shift, and a p electron +1."]}, "run_times": {"this_property": ["r²SCAN+rVV10 single point with electric field gradients, 2 runs (20 atoms): 24 s (192 k-points) and 40 s (360 k-points) on 16 vCPUs (AMD EPYC).", "r²SCAN+rVV10 single point (20 atoms, 192 k-points): 51 s on 16 vCPUs (AMD EPYC).", "Together these used 31 vCPU-minutes."]}}